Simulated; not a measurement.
{"formula": "Li2HgInF8", "space_group": "I-4m2", "property": "magnetic ground state among collinear orders", "method": {"name": "r²SCAN", "program": "dft", "known_error": "On insulators without a U in our tests, it told rightly whether a magnet has a net moment or is an antiferromagnet in 124 of 135, missed measured ordered moments by 0.4 μB on average, and gave an order to 9 of 22 that really have none. Its competing phases and elements may have used any of our builds. Put on one zero, their energies agreed within 0.13 meV per atom in nine of ten, but about one magnetic run in fifty ended in another state."}, "notes": ["The moments are spins alone, and a site's is that within a sphere whose radius is about 0.4 of its atom's shortest bond.", "A label such as F2 counts that element's sites, in the structure's order.", "The values with spin–orbit coupling rest on a further run, with no atom moved and the spins started along c. All the others leave it out."], "caution": "Some of these results are doubtful; see the notes after them.", "structure": {"cell": {"a": 6.647, "c": 6.893}, "sites": [["Li", "2a", 0, 0, 0], ["Li", "2c", 0, 0.5, 0.25], ["Hg", "2b", 0, 0, 0.5], ["In", "2d", 0, 0.5, 0.75], ["F", "8i", 0.1984, 0, 0.1845], ["F", "8i", 0.3142, 0, 0.5434]], "relaxed_in": "r²SCAN", "starting_structure": "a calculated one from the Alexandria database"}, "values": {"magnetic_order": "antiferromagnetic", "kind_of_order_is_decided_in_this_method": true, "net_moment_μB_per_formula_unit": 0.0, "site_moments_μB": {"Hg": [0.31, -0.31], "F2": [0.13, -0.13]}, "with_spin_orbit": {"sizes_of_spin_moments_μB": {"Hg": 0.32}}, "without_it_on_the_same_k_points": {"sizes_of_spin_moments_μB": {"Hg": 0.31}}, "list_of_orders": [{"order": "spins opposed in half of the Hg–Hg pairs at 5.83 Å, all at 6.66 Å and all at 6.88 Å", "energy_meV_per_magnetic_atom": -32}, {"order": "the ground state's order (spins opposed in half of the Hg–Hg pairs at 5.83 Å, all at 6.66 Å and none at 6.88 Å)", "energy_meV_per_magnetic_atom": -32}, {"order": "spins opposed in half of the Hg–Hg pairs at 5.83 Å, half at 6.66 Å and all at 6.88 Å", "energy_meV_per_magnetic_atom": -16.7}, {"order": "parallel spins", "energy_meV_per_magnetic_atom": 0}, {"order": "spins opposed in all of the Hg–Hg pairs at 5.83 Å, none at 6.66 Å and none at 6.88 Å", "energy_meV_per_magnetic_atom": 0.5}]}, "ground_state": {"method": "r²SCAN", "program": "dft", "energy_above_hull_meV_per_atom": 43}, "notes_on_the_results": {"notes": ["By their coarse meshes of k-points, the list's energies can be several meV off.", "Spins are opposed in half of the Hg–Hg pairs at 5.83 Å and in all at 6.65 Å. The spins form alternating (110) layers, 4.7 Å apart.", "This is the lowest state found from six collinear starts. The list's distances and energies, per Hg, are from rougher runs with fewer k-points, on the structure relaxed from parallel spins. With the two compared states relaxed and with the full k-points, this state lies 33 meV per Hg below parallel spins. The list leaves out the state without moments, which lies at +72.", "At its size, the gap in r²SCAN is typically 20 to 40% too narrow, by our tests, and can be under half the real one."]}}